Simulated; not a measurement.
{"formula": "Ba2Au6GeSb", "space_group": "C2/m", "property": "Bader charges", "method": {"name": "r²SCAN, with Bader's analysis of the density", "program": "our DFT code", "known_error": "In our tests on over 100 crystals, our DFT code's and VASP's mean charges of an element differed by 0.01 e in the median, and by about 0.3 e at most, in perchlorates, where our DFT code's match a calculation with all the electrons."}, "notes": ["Sites are numbered by element in the order of the structure's list, and are given only where an element's atoms differ by 0.05 e or more.", "A Bader charge is not an oxidation state: in a salt it's usually smaller, and in an alloy it also counts how the atoms share the space.", "Our own script averages the atoms' charges, and gives any maximum of the density on a bond between two like atoms of a non-metal or metalloid to those atoms.", "Electrons between the atoms, as in an electride, count as an atom's unless the density has a maximum there.", "The values leave out spin–orbit coupling."], "structure": {"cell": {"a": 13.238, "b": 5.72, "c": 9.145, "beta": 131.89}, "sites": [["Ba", "4i", 0.2443, 0, 0.7068], ["Au", "4i", 0.2475, 0, 0.1019], ["Au", "8j", 0.0056, 0.2509, 0.7713], ["Ge", "2a", 0, 0, 0], ["Sb", "2d", 0, 0.5, 0.5]], "relaxed_in": "r²SCAN", "starting_structure": "a calculated one from the Alexandria database"}, "values": {"mean_charges_e": {"Ba": 1.41, "Au": -0.54, "Ge": 0.31, "Sb": 0.11}, "charges_of_unlike_sites_e": {"Au1": -0.5, "Au2": -0.56}, "mean_basin_volumes_Å3": {"Ba": 27.4, "Au": 26.2, "Ge": 18.4, "Sb": 27.3}}, "ground_state": {"method": "r²SCAN", "program": "our DFT code", "energy_above_hull_meV_per_atom": 122, "magnetic_order": "none"}, "run_times": {"this_property": ["Our DFT code, r²SCAN single point with Bader charges (10 atoms, 360 k-points): 24 s on 16 vCPUs (Intel Xeon)."]}}